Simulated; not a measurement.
{"formula": "ErPtSb", "space_group": "F-43m", "property": "dielectric response", "method": {"name": "r²SCAN perturbation theory, at 0 K", "program": "our DFT code", "known_error": "In our tests against measurements, in r²SCAN, electronic permittivities over 5, in transition metals' compounds, were typically 16% too high (12 crystals), and static ones under 20 in those compounds were 13% off (10, mostly measured at room temperature), but no tested crystal had 4f in the core without being an oxide."}, "notes": ["In our tests on crystals that have gaps under 1.5 eV and no Pb or Bi, the electronic permittivity was up to 40% off.", "The indices and the reflectance, at normal incidence, hold well below the gap and above the vibrations, and the polarisability is by Clausius and Mossotti's relation.", "The listed frequencies are harmonic, at Γ and transverse, with each degenerate set given once. Stability away from Γ wasn't calculated.", "The static permittivity is for a cell that keeps its shape, so it leaves out any part from a piezoelectric strain.", "The remaining notes are on the crystal's structure and ground state.", "Er is calculated as trivalent, with its 4f electrons held in the core, so their moment and levels are left out. Its PAW file is pslibrary's, regenerated with an added f projector that was set by agreement with VASP.", "The ground state's band edges weren't searched for again with spin–orbit coupling, so its gap with that may be too wide. The ground state's two gaps alone don't show whether spin–orbit coupling has inverted the bands.", "With spin–orbit coupling a gap in r²SCAN is usually too narrow, unless the bands are inverted, so it needn't be nearer the real one than the gap without.", "The ground state's values with spin–orbit coupling are our DFT code's without it, plus the changes that VASP finds in r²SCAN, since our DFT code can't add it with our PAW files that hold 4f electrons in the core."], "caution": "Some of these results are doubtful; see the notes after them.", "values": {"static_permittivity": 19.8, "electronic_permittivity": 18.4, "ionic_permittivity": 1.49, "refractive_index": 4.28, "principal_refractive_indices": [4.284, 4.284, 4.284], "birefringence": 0.0, "reflectance_below_the_gap": 0.386, "electronic_polarisability_Å3_per_formula_unit": 14.2, "static_permittivity_tensor": [[19.8, 0, 0], [0, 19.8, 0], [0, 0, 19.8]], "electronic_permittivity_tensor": [[18.4, 0, 0], [0, 18.4, 0], [0, 0, 18.4]], "born_charges_e": [{"site": "Er", "mean": 1.77}, {"site": "Pt", "mean": -1.95}, {"site": "Sb", "mean": 0.18}], "infrared_active_frequencies_cm-1": [130, 150], "permittivity_that_each_adds": [1.12, 0.37], "other_optical_frequencies_cm-1": [], "highest_polar_longitudinal_frequency_cm-1": 152}, "structure": {"cell": {"a": 6.53}, "sites": [["Er", "4a", 0, 0, 0], ["Pt", "4c", 0.25, 0.25, 0.25], ["Sb", "4b", 0.5, 0.5, 0.5]], "relaxed_in": "r²SCAN", "starting_structure": "a calculated one from the Materials Project"}, "ground_state": {"method": "r²SCAN", "program": "our DFT code", "energy_above_hull_meV_per_atom": 0, "magnetic_order_without_4f_moments": "none"}, "notes_on_the_results": {"notes": ["The k-mesh may be coarse for the vibrations. It wasn't refined further, since a small error in their forces would change the static permittivity by under 4%.", "The least direct gap is only 0.34 eV in r²SCAN, whose gaps are usually too narrow, so the electronic permittivity and the figures that grow with it may be too large. In our tests r²SCAN's ε∞ was 7% above measurement in GaAs, but 29% in Cu₂O, whose band edge has d states.", "Of the 1.49 that the ions add to the mean permittivity, 1.12 comes from the vibration at 130 cm⁻¹ (kinetic energy 58% Pt, 30% Sb and 13% Er) and 0.37 from that at 150 cm⁻¹ (53% Er and 45% Sb). The polar vibrations' mean frequency, weighted by what each adds and taken over inverse squares, is 134 cm⁻¹.", "The lowest optical vibration's kinetic energy is 58% Pt, 30% Sb and 13% Er, and the highest one's 53% Er and 45% Sb.", "Spin–orbit coupling more than halves the gap in r²SCAN, so these values, which leave it out, may be far off.", "The remaining notes are on the crystal's structure and ground state.", "Without spin–orbit coupling, a narrow gap in r²SCAN of a compound of Sb, Te, Hg or Tl can be too wide as well as too narrow."]}, "run_times": {"this_property": ["Our DFT code, r²SCAN DFPT Γ-point phonons, permittivity and Born charges with their ground state (3 atoms, 8×8×8 k-mesh, 10×10×10 non-uniform k-mesh for the field's response in a reduced basis): 2.1 min on 4 vCPUs (AMD EPYC)."]}}